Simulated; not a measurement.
{"formula": "Sr2NF", "space_group": "R-3m", "property": "dielectric response", "method": {"name": "r²SCAN perturbation theory, at 0 K", "program": "dft", "known_error": "In our tests against measurements, in r²SCAN, electronic permittivities of main-group and closed-shell compounds were typically 4% too high (65 crystals), and static ones from 20 to 40 were 16% off (20, mostly measured at room temperature)."}, "notes": ["The indices and the reflectance, at normal incidence, hold well below the gap and above the vibrations, and the polarisability is by Clausius and Mossotti's relation. A single permittivity is a mean over directions, and the single index and the reflectance follow from the mean electronic permittivity. The principal indices are listed lowest first, and the birefringence is their spread.", "Tensors have x along a and y in the plane of a and b, and a Born tensor is that of the atom at its site's listed position, with a row for each direction of the field.", "The listed frequencies are harmonic, at Γ and transverse, with each degenerate set given once. Stability away from Γ wasn't calculated.", "The remaining notes are on the crystal's structure and ground state.", "The gap in r²SCAN is typically 20 to 30% too narrow, by our tests."], "caution": "Some of these results are doubtful; see the notes after them.", "values": {"static_permittivity": 20.4, "electronic_permittivity": 4.26, "ionic_permittivity": 16.2, "refractive_index": 2.07, "principal_refractive_indices": [1.945, 2.123, 2.123], "birefringence": 0.178, "reflectance_below_the_gap": 0.121, "electronic_polarisability_Å3_per_formula_unit": 9.37, "static_permittivity_tensor": [[24.1, 0, 0], [0, 24.1, 0], [0, 0, 13.0]], "electronic_permittivity_tensor": [[4.51, 0, 0], [0, 4.51, 0], [0, 0, 3.78]], "born_charges_e": [{"site": "Sr", "mean": 2.28, "tensor": [[2.45, 0, 0], [0, 2.45, 0], [0, 0, 1.93]]}, {"site": "N", "mean": -2.92, "tensor": [[-3.41, 0, 0], [0, -3.41, 0], [0, 0, -1.93]]}, {"site": "F", "mean": -1.64, "tensor": [[-1.49, 0, 0], [0, -1.49, 0], [0, 0, -1.92]]}], "infrared_active_frequencies_cm-1": [125, 166, 282, 431], "permittivity_that_each_adds": [8.87, 2.87, 4.21, 0.21], "other_optical_frequencies_cm-1": [108, 214], "highest_polar_longitudinal_frequency_cm-1": 481}, "structure": {"cell": {"a": 3.772, "c": 18.341}, "sites": [["Sr", "6c", 0, 0, 0.2588], ["N", "3a", 0, 0, 0], ["F", "3b", 0, 0, 0.5]], "relaxed_in": "r²SCAN", "starting_structure": "a calculated one from the Alexandria database"}, "ground_state": {"method": "r²SCAN", "program": "dft", "energy_above_hull_meV_per_atom": 0, "magnetic_order": "none"}, "notes_on_the_results": {"notes": ["The k-mesh may be coarse for the vibrations. It wasn't refined further, since a small error in their forces would change the static permittivity by under 4%.", "Of the 16.2 that the ions add to the mean permittivity, 8.87 comes from the vibration at 125 cm⁻¹ (kinetic energy 87% F and 12% Sr), 4.21 from that at 282 cm⁻¹ (92% N) and 2.87 from that at 166 cm⁻¹ (84% F and 13% Sr). The polar vibrations' mean frequency, weighted by what each adds and taken over inverse squares, is 149 cm⁻¹.", "The lowest optical vibration's kinetic energy is 100% Sr, and the highest one's 90% N.", "The structure's symmetry forbids piezoelectricity."]}, "run_times": {"this_property": ["r²SCAN DFPT Γ-point phonons, permittivity and Born charges with their ground state (4 atoms, 196 k-points, further k-points of its own for the field's response): 24 s on 4 vCPUs (Intel Xeon)."]}}